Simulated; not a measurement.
{"formula": "TiCu2Zn2", "space_group": "Immm", "property": "relaxed structure and formation energy", "method": {"name": "r²SCAN", "program": "dft", "known_error": "On alloys and other crystals with few anions or none in our tests, it missed measured formation enthalpies by 0.05 eV per atom and volumes by 1.5% on average. Its competing phases and elements may have used any of our builds. Put on one zero, their energies agreed within 0.13 meV per atom in nine of ten, but about one magnetic run in fifty ended in another state."}, "notes": ["A learned potential took the relaxation's first steps, and DFT finished it. No distortion of lower symmetry was looked for, except any that an order of spins or orbitals brings, so the crystal may be unstable against one.", "The hull is built from a list of measured and predicted phases of these elements, in the same method. Most of those were relaxed by a learned potential and then loosely by DFT, which in a few left the potential's cell as it was.", "In our tests the cohesive energies of 22 transition metals missed by 0.4 eV per atom on average, and a compound carries its elements' errors in proportion.", "The states at the Fermi level are averaged over about 0.1 eV.", "The formation energy is relative to ω-Ti (lower in r²SCAN than its usual form), fcc Cu and hcp Zn.", "Our list of phases has no other structure of this formula, so none was compared."], "caution": "Some of these results are doubtful; see the notes after them.", "structure": {"cell": {"a": 2.74, "b": 4.232, "c": 11.659}, "sites": [["Ti", "2a", 0, 0, 0], ["Cu", "4j", 0.5, 0, 0.2117], ["Zn", "4i", 0, 0, 0.3941]], "relaxed_in": "r²SCAN", "before_relaxation": {"source": "a calculated one from the Alexandria database", "space_group": "Immm", "cell": {"a": 2.715, "b": 4.309, "c": 11.906}, "sites": [["Ti", "2a", 0, 0, 0], ["Cu", "4j", 0.5, 0, 0.2102], ["Zn", "4i", 0, 0, 0.3945]]}}, "values": {"formation_energy_eV_per_atom": -0.107, "energy_above_hull_meV_per_atom": 83, "cohesive_energy_eV_per_atom": 3.19, "band_gap_eV": 0.0, "states_at_fermi_level_per_eV_per_atom": 0.46, "unenhanced_sommerfeld_coefficient_mJ_per_K2_per_mol_of_atoms": 1.09, "density_g_per_cm3": 7.51, "volume_Å3_per_atom": 13.52, "magnetic_order": "antiferromagnetic", "kind_of_order_is_decided_in_this_method": false, "net_moment_μB_per_formula_unit": 0.0, "dimensions_of_bonding": 3, "is_polar": false, "nearest_neighbours_Å": {"Cu–Zn": 2.45, "Ti–Ti": 2.74}, "neighbours": {"Ti": "2 Ti at 2.74 Å, 8 Zn at 2.81 Å and 4 Cu at 2.82 Å", "Cu": "4 Zn (2 at 2.45 and 2 at 2.53 Å), 6 Cu (4 at 2.67 and 2 at 2.74 Å) and 2 Ti at 2.82 Å [anticuboctahedron]", "Zn": "4 Cu (2 at 2.45 and 2 at 2.53 Å), 3 Zn (1 at 2.47 and 2 at 2.74 Å) and 4 Ti at 2.81 Å"}, "lowest_mixture_of_other_formulas": [{"formula": "TiZn2", "space_group": "P6_3/mmc", "share_of_atoms": 0.36, "formation_energy_eV_per_atom": -0.29, "structure_is_from": "the Materials Project"}, {"formula": "Cu3Zn", "space_group": "Pm-3m", "share_of_atoms": 0.32, "formation_energy_eV_per_atom": -0.076, "structure_is_by_analogy": true}, {"formula": "TiCu2Zn", "space_group": "Fm-3m", "share_of_atoms": 0.32, "formation_energy_eV_per_atom": -0.19, "structure_is_from": "the Materials Project"}], "energy_above_that_mixture_meV_per_atom": 83}, "notes_on_the_results": {"notes": ["The magnetic order is undecided, since the lowest states are too close to rank with confidence. Only some starts reach its moments, and DFT often gives such a metal moments that the real one lacks, so this one's may not be real."]}, "run_times": {"relaxation_and_ground_state": ["The learned potential PET-MAD, first guess at the structure, which DFT may not use (5 atoms): 12 s on 4 vCPUs (AMD EPYC).", "r²SCAN single point, 8 runs: from 6 s (5 atoms, 480 k-points, light settings) to 27 s (10 atoms, 240 k-points, spin-polarised, light settings) on 4 vCPUs, summing to 1.8 min.", "r²SCAN single point, 4 runs (10 atoms, spin-polarised): from 10 s (240 k-points, light settings) to 17 s (648 k-points) on 16 vCPUs (AMD EPYC), summing to 52 s.", "r²SCAN relaxation (5 atoms, 768 k-points, 6 steps): 19 s on 4 vCPUs (AMD EPYC).", "r²SCAN relaxation, 4 runs (spin-polarised): from 11 s (5 atoms, 768 k-points, 4 steps) to 22 s (10 atoms, 648 k-points, 5 steps) on 16 vCPUs (AMD EPYC), summing to 74 s.", "r²SCAN single point with band energies (10 atoms, 648 k-points, bands at 297 k-points, spin-polarised): 32 s on 16 vCPUs (AMD EPYC).", "Together these used 51 vCPU-minutes."]}}